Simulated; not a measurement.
{"formula": "Ag5Au2Ge", "space_group": "Pbam", "property": "orbital make-up of the electronic states", "method": {"name": "r²SCAN, with Löwdin's projections of the states", "program": "our DFT code", "known_error": "In our tests on 61 crystals, our DFT code and VASP agreed within 0.05 eV on a centre and 1 point on a share nine times in ten, but another choice of orbitals often changes a share by 10 to 60% of itself, and typically moves a centre by 0.1 eV, or by 0.3 for an early metal's d and 0.7 for a metal's p."}, "notes": ["Our DFT code projects the states on free atoms' orbitals, made orthogonal by Löwdin's method, and our own script averages over energy, so counts and shares are approximate.", "A shell's centre is the mean energy of the middle 80% of its filled states, over all its element's atoms, and its marks are the means around their 10% and 90% points. Its count includes its share of the bonds, so a formally empty shell has one too.", "Energies are from the Fermi level, and states are counted down to −12 eV, or −17 for Ge 4s and Ge 4p. A shell may have gaps between its marks, so its centre is a mean and needn't be a level. Weight in a distant band can pull a mark far out, and the centre too.", "Densities of states are of both spins, and are converged to about 5%, except beside narrow peaks and in dips. Those at the Fermi level are averaged over about 0.1 eV, so beside a steep edge they take in its tail.", "These states are calculated without spin–orbit coupling, which would split Au 5d."], "caution": "Some of these results are doubtful; see the notes after them.", "structure": {"cell": {"a": 5.811, "b": 11.662, "c": 4.1}, "sites": [["Ag", "2a", 0, 0, 0], ["Ag", "4g", 0.0275, 0.2512, 0], ["Ag", "4h", 0.2261, 0.8708, 0.5], ["Au", "4h", 0.2286, 0.6206, 0.5], ["Ge", "2c", 0, 0.5, 0]], "relaxed_in": "r²SCAN", "starting_structure": "a calculated one from the Alexandria database"}, "values": {"filled_shells": {"Ag 4d": {"electrons_per_atom": 9.9, "centre_eV": -4.79, "lower_mark_eV": -6.3, "upper_mark_eV": -3.3}, "Au 5d": {"electrons_per_atom": 9.7, "centre_eV": -4.54, "lower_mark_eV": -6.2, "upper_mark_eV": -3.0}, "Ge 4s": {"electrons_per_atom": 1.8, "centre_eV": -8.28, "lower_mark_eV": -10.4, "upper_mark_eV": -1.8}, "Ge 4p": {"electrons_per_atom": 3.1, "centre_eV": -3.66, "lower_mark_eV": -6.8, "upper_mark_eV": -0.5}}, "states_at_the_fermi_level_per_eV_per_atom": 0.31, "mean_states_per_eV_per_atom_in_ranges_from_the_fermi_level": {"−1.5 to 0 eV": 0.29, "−0.3 to 0 eV": 0.27, "0 to 0.3 eV": 0.27, "0 to 1.5 eV": 0.27}, "shares_at_the_fermi_level_percent": {"Ge 4p": 28, "Ag 4d": 10, "Au 5d": 8, "Ge 4s": 4, "the rest": 50}, "states_at_the_fermi_level_per_eV_per_atom_of_its_element": {"Ag 4d": 0.05, "Au 5d": 0.096, "Ge 4s": 0.096, "Ge 4p": 0.69}}, "ground_state": {"method": "r²SCAN", "program": "our DFT code", "energy_above_hull_meV_per_atom": 78, "magnetic_order": "none"}, "notes_on_the_results": {"notes": ["Within 1.5 eV of the Fermi level the density of states, per eV and atom and averaged over about 0.1 eV, is highest (0.35) at −1.35 eV. Within 1.5 eV of the Fermi level it is lowest (0.23) at −1.00 eV.", "The rest of the states lies in shells that aren't named, such as most elements' outer s, or in no orbital, as between the atoms. At the Fermi level it is so large that the named shells are a poor description. Most metals' empty p shells aren't projected on, so their neighbours' counts and shares take in part of that weight."]}, "run_times": {"this_property": ["Our DFT code, r²SCAN single point with density of states (16 atoms, 162 k-points, 1,152-point k-mesh for the density of states): 32 s on 16 vCPUs (AMD EPYC)."]}}